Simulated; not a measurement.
{"subject": "A step of wet etching: the Si–Si bond of SiH₂(OH)–SiH(SiH₃)₂, attacked in water by H₂O₂, as an oxidant, with 3 further water molecules", "context": "The cluster is a free molecule that stands for one site of silicon, with no lattice to hold it. The etchant is met in peroxide baths. Clusters and etchants are crossed systematically, so this needn't be a workable etch, and one step's rate isn't a film's etch rate.", "cluster_smiles": "O[SiH2:1][SiH:2]([SiH3])[SiH3]", "etchant_smiles": "[OH:3][OH:4]", "numbered_atoms": "1 is the centre, 2 leaves it, and 3 or an atom like it attacks, and parts from 4. Protons on N, O, S and halogens are free to move, so the names are of the starting forms.", "total_charge": 0, "method": {"search": "A learned potential (OrbMol-v2), with a correction for the solvent that we fitted to DFT, searched at random for the complexes, intermediates and saddles, with protons passing directly or by way of the other molecules. It kept only paths on which the named etchant breaks the named bond, though a water may bind the centre too, and which leave the cluster's other bonds whole. So an attack by another of the molecules, on another bond or on a capping group may be faster. Most of that search ran on a quicker network that we taught to copy the potential, which then refined the lowest. All structures are closed shells, so no path by way of radicals, or of the solid's own electrons and holes, was searched.", "structures_and_vibrations": "B3LYP-D4 in PySCF, in a C-PCM continuum of water with SMD's radii (but at least 2 Å for metals), then converged the lowest candidates, followed each saddle downhill to both its ends by relaxations in short steps, and gave the vibrations, by differences of its forces. Its basis is def2-SVP on H to F, and def2-TZVP on heavier atoms without the main groups' f functions, with diffuse functions on N, chalcogens and halogens. Every structure, vibration and energy here is from DFT or beyond. ", "energies": "Final energies are single points by PySCF, in the def2-TZVPD basis with density fitting, in SMD's continuum of water at 25 °C, with SMD18's radii for Br and I and at least 2 Å for each metal. Elements past Kr have def2's scalar-relativistic core potentials, and there is no other relativity, no spin–orbit coupling and no counterpoise correction. The second continuum is C-PCM, with 1.2 times the van der Waals radii (1.32 Å for H, and at least 2.4 Å for metals) and no surface tensions. The values in a vacuum are on the same structures. There most ions with two or more negative charges don't bind their last electrons, which only the basis holds in. CCSD(T) is a composite estimate of its basis limit in a vacuum, with ωB97M-V's solvation energy added: Hartree–Fock in quadruple zeta, MP2's correlation extrapolated from triple and quadruple zeta (both by PySCF), and Psi4's DLPNO-CCSD(T) less its local MP2 in triple zeta, with its normal cut-offs, but for a tight one on pairs and looser ones on triples. The bases are jun-cc-pV(n+d)Z for H, B to F and Al to Cl, cc-pwCVnZ for the d block, and aug-cc-pwCVnZ less its highest diffuse shell for the heavier p block, with core potentials from Cu on. The d block's outer cores and the heavier p block's d shells are correlated, and other cores are frozen. On 14 small reactions of ours, the local approximation was 0.014 eV (0.6% of their mean size) from canonical CCSD(T) on average, and at most 0.04 eV (3%), and bound every complex a little too weakly.", "charges_and_bond_orders": "Charges, Wiberg's bond orders (both in intrinsic atomic orbitals) and frontier levels are ωB97M-V's in SMD. Atoms are numbered by their lines in that point's own structure, and angles are in degrees.", "free_energies": "A free energy adds to each method's energy the zero-point and thermal terms of a rigid rotor and harmonic oscillator, with Grimme's free-rotor entropy for soft modes, at 1 mol/L. Each state is the lowest arrangement that was found for it, with no symmetry number or entropy of conformers, so values are for one bond. Changes of conformer and of hydrogen bonds, the moves of protons away from an intermediate's centre or within the reactants' and products' complexes, and a metal's uptake of water are all taken to be fast.", "barriers_and_rates": "The barrier is the largest rise in free energy along the path, from the separate reactants, their complex, or any intermediate that is reached before that rise's top. B3LYP-D4, with estimated thermal terms, judges which minima off the path are so reached. But where such a minimum seemed deep enough to raise the barrier, and its way in lay within about 30 kJ/mol of that top, ωB97M-V at 25 °C settles it for all methods. Every method's barrier is along the path that is lowest by ωB97M-V, which needn't be its own lowest. Rates are Eyring's, with no tunnelling or recrossing. The continuum is that of pure water at 25 °C at every temperature, which is a rough stand-in for a hot or concentrated bath, and its own entropy is counted in the energy. Bringing molecules together costs a gas's entropy here, so a barrier from the separate reactants probably grows too fast with temperature, by roughly 15 kJ/mol in 100 K, and these rates give no reliable activation energy."}, "known_errors": "These calculations missed their check against measurements, in every method. On 31 measured rates of molecules in water, ωB97M-V's barriers are 13 kJ/mol (17%) off on average, which is over a hundredfold in rate. It orders 49 of 53 clearly different pairs of molecules' rates rightly, but its differences are about as far off as the measured ones are large. Against 19 etch rates of Si, Ge and their compounds, each taken as one site's barrier, it's 27 kJ/mol (30%) off, and orders only 16 of 21 clear pairs rightly, so it doesn't predict selectivities. Its 22 activation energies are 30 kJ/mol (51%) too low on average. No molecule tested an oxidation, fluoride's attack on Si, or any bond of Si or Ge but Si–O, and nothing tested HfO₂, ZrO₂, a low-k film or any III–V compound but AlN. For Si–Si and Si–H bonds, ωB97M-V's barriers are 4 kJ/mol (5%) off on average against five etch rates of silicon, in baths with no oxidant. In our oxidations by peroxides, ωB97M-V is on average 14 kJ/mol (about 12% of the barrier) above CCSD(T) at 100 highest saddles whose O–O is over 1.7 Å, by up to 49, but on average level with it at 292 shorter ones. So a barrier with a long O–O is probably too high, and its choice between two mechanisms with unlike O–O lengths is unreliable. The products' complex is the lowest oxidised form that was found, which may lie further steps beyond the last saddle. In our own tests, three new searches in place of the one, with an earlier and less thorough way of following them up, moved 102 barriers by 4 kJ/mol (6%) on average, 13 of them by over 10, and by at most 26. Converging and vibrating the structures again in a triple-zeta basis on every atom moved 21 smaller cases' barriers by 1.2 kJ/mol (1.4%) on average, and by at most 4. The forces leave out the grid's response. Adding it, on a finer grid, moved 34 structures' free energies by 0.3 kJ/mol on average (0.4% of a typical barrier), and by at most 3.", "separate_reactants": {"about": "The zero of every level is the cluster alone at 1 mol/L, and the etchant together with its waters at 1 mol/L, each in the continuum.", "cluster": {"centre": "Si2", "centre's_charge": 0.9, "centre's_neighbours": [{"atoms": "Si2–Si3", "group": "SiH(Si)(Si), which leaves", "length_ang": 2.35, "bond_order": 0.95, "charge": -0.05}, {"atoms": "Si2–O1", "group": "OH", "length_ang": 1.669, "bond_order": 0.75, "charge": -0.91, "hydrogen_bonds_accepted": 0, "angle_from_the_leaving_atom": 111}, {"atoms": "Si2–H7", "group": "H", "length_ang": 1.483, "bond_order": 0.93, "charge": -0.15, "angle_from_the_leaving_atom": 112}, {"atoms": "Si2–H8", "group": "H", "length_ang": 1.489, "bond_order": 0.9, "charge": -0.17, "angle_from_the_leaving_atom": 111}], "highest_filled_eV": -9.493, "lowest_empty_eV": 0.696}, "etchant_with_its_waters": {"molecules": "H₂O₂ + 3 H₂O", "highest_filled_eV": -10.452}}, "mechanism": "oxidation in several steps", "lowest_path_found": [{"point": "the reactants' complex", "molecules": "Si₄H₁₀O + H₂O₂ + 3 H₂O", "free_energy_at_25_C_kJ_per_mol": {"ωB97M-V": 25.9, "PBE0-D3(BJ)": 20.9, "r²SCAN-D4": 20.0, "LC-ωPBE-D3(BJ)": 26.2, "ωB97M-V in C-PCM": 30.1}, "energy_without_thermal_terms_by_ωB97M-V_kJ_per_mol": -36.5, "centre": "Si2", "centre's_charge": 0.87, "centre's_neighbours": [{"atoms": "Si2–Si3", "group": "SiH(Si)(Si), which leaves", "length_ang": 2.345, "bond_order": 0.97, "charge": -0.03}, {"atoms": "Si2–O1", "group": "OH", "length_ang": 1.667, "bond_order": 0.74, "charge": -0.88, "hydrogen_bonds_accepted": 2, "angle_from_the_leaving_atom": 106}, {"atoms": "Si2–H12", "group": "H", "length_ang": 1.488, "bond_order": 0.92, "charge": -0.16, "angle_from_the_leaving_atom": 112}, {"atoms": "Si2–H13", "group": "H", "length_ang": 1.489, "bond_order": 0.91, "charge": -0.17, "angle_from_the_leaving_atom": 111}]}, {"point": "saddle 1", "what": "Between the two ends of its descents, Si2–O7 forms and H26 moves from O7 to O9.", "unstable_mode_per_cm": "246i", "that_mode_mostly_changes": ["O7–H26", "O9–H26"], "free_energy_at_25_C_kJ_per_mol": {"ωB97M-V": 69.2, "PBE0-D3(BJ)": 64.3, "r²SCAN-D4": 52.7, "LC-ωPBE-D3(BJ)": 71.5, "ωB97M-V in C-PCM": 71.6}, "energy_without_thermal_terms_by_ωB97M-V_kJ_per_mol": 12.8, "note": "By ωB97M-V, with the thermal terms, it lies under a neighbouring minimum, and so is no barrier from that side.", "centre": "Si2", "centre's_charge": 0.91, "centre's_neighbours": [{"atoms": "Si2–Si3", "group": "SiH(Si)(Si), which leaves", "length_ang": 2.362, "bond_order": 0.9, "charge": -0.05}, {"atoms": "Si2–O1", "group": "OH", "length_ang": 1.718, "bond_order": 0.65, "charge": -0.87, "hydrogen_bonds_accepted": 1, "angle_from_the_leaving_atom": 123}, {"atoms": "Si2–O7", "group": "O(O)", "length_ang": 1.975, "bond_order": 0.34, "charge": -0.48, "hydrogen_bonds_accepted": 1, "angle_from_the_leaving_atom": 86}, {"atoms": "Si2–H12", "group": "H", "length_ang": 1.535, "bond_order": 0.79, "charge": -0.27, "angle_from_the_leaving_atom": 92}, {"atoms": "Si2–H13", "group": "H", "length_ang": 1.49, "bond_order": 0.88, "charge": -0.19, "angle_from_the_leaving_atom": 118}], "other_changing_bonds": [{"atoms": "O7–H26", "length_ang": 1.314, "bond_order": 0.33}, {"atoms": "O9–H26", "length_ang": 1.125, "bond_order": 0.51}], "other_imaginary_modes_counted_as_real_per_cm": ["34i"]}, {"point": "intermediate 1", "what": "an adduct", "molecules": "Si₄H₁₁O₃⁻ + H₃O⁺ + 2 H₂O", "free_energy_at_25_C_kJ_per_mol": {"ωB97M-V": 70.7, "PBE0-D3(BJ)": 65.4, "r²SCAN-D4": 54.2, "LC-ωPBE-D3(BJ)": 73.8, "ωB97M-V in C-PCM": 77.0}, "energy_without_thermal_terms_by_ωB97M-V_kJ_per_mol": 8.5, "centre": "Si2", "centre's_charge": 0.93, "centre's_neighbours": [{"atoms": "Si2–Si3", "group": "SiH(Si)(Si), which leaves", "length_ang": 2.367, "bond_order": 0.89, "charge": -0.06}, {"atoms": "Si2–O1", "group": "OH", "length_ang": 1.723, "bond_order": 0.64, "charge": -0.87, "hydrogen_bonds_accepted": 1, "angle_from_the_leaving_atom": 125}, {"atoms": "Si2–O7", "group": "O(O)", "length_ang": 1.917, "bond_order": 0.38, "charge": -0.51, "hydrogen_bonds_accepted": 1, "angle_from_the_leaving_atom": 86}, {"atoms": "Si2–H12", "group": "H", "length_ang": 1.541, "bond_order": 0.78, "charge": -0.28, "angle_from_the_leaving_atom": 91}, {"atoms": "Si2–H13", "group": "H", "length_ang": 1.492, "bond_order": 0.88, "charge": -0.2, "angle_from_the_leaving_atom": 118}]}, {"point": "saddle 2", "what": "Between the two ends of its descents, H22 moves from O8 to O10 and H27 moves from O10 to O1.", "unstable_mode_per_cm": "454i", "that_mode_mostly_changes": ["O10–H22", "O8–H22"], "free_energy_at_25_C_kJ_per_mol": {"ωB97M-V": 73.8, "PBE0-D3(BJ)": 67.5, "r²SCAN-D4": 56.7, "LC-ωPBE-D3(BJ)": 72.8, "ωB97M-V in C-PCM": 79.0}, "energy_without_thermal_terms_by_ωB97M-V_kJ_per_mol": 21.2, "centre": "Si2", "centre's_charge": 0.88, "centre's_neighbours": [{"atoms": "Si2–Si3", "group": "SiH(Si)(Si), which leaves", "length_ang": 2.359, "bond_order": 0.92, "charge": -0.04}, {"atoms": "Si2–O1", "group": "OH", "length_ang": 1.823, "bond_order": 0.49, "charge": -0.89, "hydrogen_bonds_accepted": 1, "angle_from_the_leaving_atom": 95}, {"atoms": "Si2–O7", "group": "O(O)", "length_ang": 1.881, "bond_order": 0.44, "charge": -0.54, "hydrogen_bonds_accepted": 1, "angle_from_the_leaving_atom": 95}, {"atoms": "Si2–H12", "group": "H", "length_ang": 1.493, "bond_order": 0.87, "charge": -0.19, "angle_from_the_leaving_atom": 119}, {"atoms": "Si2–H13", "group": "H", "length_ang": 1.494, "bond_order": 0.88, "charge": -0.21, "angle_from_the_leaving_atom": 116}], "other_changing_bonds": [{"atoms": "O1–H27", "length_ang": 1.542, "bond_order": 0.19}, {"atoms": "O8–H22", "length_ang": 1.164, "bond_order": 0.46}, {"atoms": "O10–H22", "length_ang": 1.261, "bond_order": 0.38}, {"atoms": "O10–H27", "length_ang": 1.03, "bond_order": 0.65}]}, {"point": "intermediate 2", "what": "an adduct", "molecules": "Si₄H₁₂O₃ + 3 H₂O", "free_energy_at_25_C_kJ_per_mol": {"ωB97M-V": 38.0, "PBE0-D3(BJ)": 43.1, "r²SCAN-D4": 38.3, "LC-ωPBE-D3(BJ)": 42.9, "ωB97M-V in C-PCM": 39.4}, "energy_without_thermal_terms_by_ωB97M-V_kJ_per_mol": -22.7, "centre": "Si2", "centre's_charge": 0.83, "centre's_neighbours": [{"atoms": "Si2–Si3", "group": "SiH(Si)(Si), which leaves", "length_ang": 2.353, "bond_order": 0.95, "charge": -0.02}, {"atoms": "Si2–O1", "group": "OH₂", "length_ang": 2.35, "bond_order": 0.19, "charge": -0.75, "hydrogen_bonds_accepted": 0, "angle_from_the_leaving_atom": 86}, {"atoms": "Si2–O6", "group": "O(O)", "length_ang": 1.757, "bond_order": 0.57, "charge": -0.54, "hydrogen_bonds_accepted": 1, "angle_from_the_leaving_atom": 94}, {"atoms": "Si2–H12", "group": "H", "length_ang": 1.479, "bond_order": 0.92, "charge": -0.15, "angle_from_the_leaving_atom": 116}, {"atoms": "Si2–H13", "group": "H", "length_ang": 1.473, "bond_order": 0.92, "charge": -0.16, "angle_from_the_leaving_atom": 123}]}, {"point": "saddle 3", "what": "Between the two ends of its descents, Si3–O6 forms, Si2–Si3 breaks, O6–O7 breaks and H11 moves from O1 to O7.", "unstable_mode_per_cm": "496i", "that_mode_mostly_changes": ["O6–O7", "Si3–O6"], "free_energy_at_25_C_kJ_per_mol": {"ωB97M-V": 90.9, "PBE0-D3(BJ)": 74.6, "r²SCAN-D4": 41.7, "LC-ωPBE-D3(BJ)": 113.2, "ωB97M-V in C-PCM": 90.8}, "energy_without_thermal_terms_by_ωB97M-V_kJ_per_mol": 31.0, "centre": "Si2", "centre's_charge": 1.03, "centre's_neighbours": [{"atoms": "Si2–Si3", "group": "SiH(Si)(Si), which leaves", "length_ang": 2.482, "bond_order": 0.65, "charge": -0.02}, {"atoms": "Si2–O1", "group": "OH₂", "length_ang": 1.876, "bond_order": 0.42, "charge": -0.73, "hydrogen_bonds_accepted": 0, "angle_from_the_leaving_atom": 161}, {"atoms": "Si2–O6", "group": "O(O)", "length_ang": 1.697, "bond_order": 0.68, "charge": -0.59, "hydrogen_bonds_accepted": 0, "angle_from_the_leaving_atom": 72}, {"atoms": "Si2–H12", "group": "H", "length_ang": 1.482, "bond_order": 0.88, "charge": -0.19, "angle_from_the_leaving_atom": 100}, {"atoms": "Si2–H13", "group": "H", "length_ang": 1.488, "bond_order": 0.86, "charge": -0.2, "angle_from_the_leaving_atom": 94}], "other_changing_bonds": [{"atoms": "Si3–O6", "length_ang": 2.526, "bond_order": 0.16}, {"atoms": "O6–O7", "length_ang": 1.656, "bond_order": 0.78}]}, {"point": "the products' complex", "molecules": "Si₄H₁₀O₂ + 4 H₂O", "free_energy_at_25_C_kJ_per_mol": {"ωB97M-V": -494.7, "PBE0-D3(BJ)": -474.3, "r²SCAN-D4": -486.4, "LC-ωPBE-D3(BJ)": -484.8, "ωB97M-V in C-PCM": -498.7}, "energy_without_thermal_terms_by_ωB97M-V_kJ_per_mol": -554.9, "centre": "Si2", "centre's_charge": 1.38, "centre's_neighbours": [{"atoms": "Si2–Si3", "group": "SiH(O)(Si)(Si), which leaves", "length_ang": 3.138, "bond_order": 0, "charge": 0.68}, {"atoms": "Si2–O1", "group": "OH", "length_ang": 1.642, "bond_order": 0.77, "charge": -0.91, "hydrogen_bonds_accepted": 1}, {"atoms": "Si2–O6", "group": "O(Si)", "length_ang": 1.641, "bond_order": 0.73, "charge": -1.01, "hydrogen_bonds_accepted": 0}, {"atoms": "Si2–H12", "group": "H", "length_ang": 1.478, "bond_order": 0.88, "charge": -0.2}, {"atoms": "Si2–H13", "group": "H", "length_ang": 1.478, "bond_order": 0.88, "charge": -0.2}]}], "barrier": {"at_25_C_kJ_per_mol": {"ωB97M-V": 90.9, "PBE0-D3(BJ)": 74.6, "r²SCAN-D4": 56.7, "LC-ωPBE-D3(BJ)": 113.2, "ωB97M-V in C-PCM": 90.8}, "range_over_the_methods_kJ_per_mol": 56.5, "that_range_as_percent_of_ωB97M-V's_barrier": 62, "by_ωB97M-V_it_runs": "from the separate reactants to saddle 3", "its_parts_by_ωB97M-V_kJ_per_mol": {"energy_in_a_vacuum": -14.1, "the_continuum": 45.1, "zero_point_energy": 3.3, "thermal_enthalpy": -2.2, "minus_T_times_entropy": 58.9}, "the_same_rise_by_the_structures'_B3LYP-D4_kJ_per_mol": 81.0}, "rates": [{"celsius": 25, "barrier_by_ωB97M-V_kJ_per_mol": 90.9, "log10_of_the_rate_per_second_with_1_mol_per_L_of_etchant": {"ωB97M-V": -3.1, "PBE0-D3(BJ)": -0.3, "r²SCAN-D4": 2.9, "LC-ωPBE-D3(BJ)": -7.0, "ωB97M-V in C-PCM": -3.1}, "log10_of_the_dilute_rate_constant_from_the_separate_reactants_by_ωB97M-V_L_per_mol_s": -3.1}, {"celsius": 80, "barrier_by_ωB97M-V_kJ_per_mol": 102.0, "log10_of_the_rate_per_second_with_1_mol_per_L_of_etchant": {"ωB97M-V": -2.2, "PBE0-D3(BJ)": 0.2, "r²SCAN-D4": 2.8, "LC-ωPBE-D3(BJ)": -5.5, "ωB97M-V in C-PCM": -2.2}}], "net_reaction": {"about": "That bond's reaction with the neutral reagent, between separate molecules in the continuum with no explicit water, each at 1 mol/L but for water, which is pure. The path's own products may differ from these, as by taking up water. Against eight measured equilibria, ωB97M-V's net reactions are 28 kJ/mol (109%) too favourable for the four in which HF replaces a borate's OH, and 6 (47%) off on average for the rest.", "smiles": "OO + O[SiH2][SiH]([SiH3])[SiH3] >> O + O[SiH2]O[SiH]([SiH3])[SiH3]", "free_energy_at_25_C_kJ_per_mol": {"ωB97M-V": -511.2, "PBE0-D3(BJ)": -484.3, "r²SCAN-D4": -498.5, "LC-ωPBE-D3(BJ)": -499.8, "CCSD(T)": -519.4, "ωB97M-V in C-PCM": -513.3}, "energy_without_thermal_terms_by_ωB97M-V_kJ_per_mol": -528.2}, "other_saddles_or_held_points": {"about": "These are the structures' own B3LYP-D4 energies, with no thermal terms, above the reactants' complex. None is on the paths above.", "list": [{"between": ["the products' complex", "intermediate 1"], "is_a_saddle": true, "energy_kJ_per_mol": 77.5, "changing_bonds_ang": ["Si–Si 2.48", "Si–O 2.58", "O–O 1.67", "O–H 1.02", "O–H 1.57"]}]}, "starts_in_the_search": 9092, "series": ["SiH₂(OH) bound to a larger piece of Si or SiGe, in which what changes is the group that leaves", "SiH₂(OH)–SiH(SiH₃)₂ with each etchant"], "structures_ang": {"the separate cluster": ["O -2.489 -0.403 0.889", "Si -1.088 -1.199 1.327", "Si 0.776 -0.273 0.235", "Si 0.609 -0.660 -2.073", "Si 0.843 2.036 0.646", "H -2.704 -0.329 -0.053", "H -1.002 -1.022 2.797", "H -1.198 -2.654 1.030", "H 2.016 -0.917 0.757", "H 1.746 -0.039 -2.804", "H 0.600 -2.118 -2.365", "H -0.656 -0.070 -2.585", "H -0.385 2.672 0.101", "H 0.909 2.314 2.106", "H 2.024 2.662 -0.007"], "the reactants' complex": ["O -1.159 -0.156 0.189", "Si -1.749 -0.033 -1.366", "Si 0.107 0.478 -2.705", "Si 1.914 -0.853 -2.017", "Si 0.657 2.749 -2.495", "O -0.002 -0.063 3.670", "O 0.771 -1.280 3.670", "O -2.486 -0.282 2.461", "O 0.876 1.208 1.485", "O 0.077 -2.400 1.311", "H -1.779 -0.192 0.979", "H -2.801 1.017 -1.426", "H -2.372 -1.321 -1.778", "H -0.224 0.180 -4.128", "H 1.534 -2.290 -1.983", "H 3.071 -0.691 -2.937", "H 2.339 -0.448 -0.652", "H 1.853 3.084 -3.313", "H -0.474 3.605 -2.942", "H 0.956 3.065 -1.074", "H 0.413 0.471 2.931", "H 1.732 0.886 1.164", "H -2.896 -1.149 2.605", "H -1.662 -0.289 3.005", "H 0.500 -1.726 2.817", "H 0.212 0.768 0.906", "H 0.868 -2.692 0.832", "H -0.275 -1.644 0.790"], "saddle 1": ["O 0.622 1.153 1.804", "Si 0.769 -0.537 1.532", "Si 0.969 -1.494 -0.618", "Si 2.309 -3.410 -0.415", "Si 2.142 0.022 -1.971", "O -1.914 0.254 2.186", "O -1.162 -0.413 1.132", "O -4.390 1.596 -0.391", "O -1.884 0.883 -0.801", "O -0.257 2.823 -0.189", "H 1.416 1.545 2.197", "H 2.290 -0.547 1.739", "H 0.401 -1.427 2.668", "H -0.281 -1.878 -1.336", "H 2.613 -4.005 -1.746", "H 1.642 -4.458 0.406", "H 3.602 -3.073 0.237", "H 2.534 -0.579 -3.275", "H 3.386 0.459 -1.280", "H 1.333 1.237 -2.258", "H -1.342 1.029 2.367", "H -1.315 1.712 -0.689", "H -4.642 1.405 0.527", "H -5.025 1.096 -0.930", "H -2.844 1.150 -0.659", "H -1.563 0.241 0.065", "H 0.138 2.281 0.538", "H 0.453 2.932 -0.841"], "intermediate 1": ["O 0.284 1.090 2.314", "Si 0.129 -0.568 1.869", "Si 0.397 -1.400 -0.331", "Si 1.415 -3.509 -0.183", "Si 1.906 0.004 -1.453", "O -2.392 0.603 2.374", "O -1.639 -0.070 1.316", "O -1.565 0.784 -2.916", "O -1.983 1.621 -0.474", "O -0.085 3.072 0.474", "H 1.100 1.276 2.803", "H 1.607 -0.870 2.181", "H -0.468 -1.473 2.894", "H -0.813 -1.543 -1.196", "H 0.524 -4.499 0.482", "H 2.673 -3.427 0.607", "H 1.760 -4.047 -1.528", "H 1.393 1.396 -1.559", "H 2.197 -0.476 -2.832", "H 3.196 0.056 -0.712", "H -1.739 1.262 2.686", "H -1.242 2.280 -0.227", "H -2.295 1.018 -3.513", "H -1.516 -0.186 -2.949", "H -1.848 0.831 0.230", "H -1.818 1.282 -1.413", "H 0.132 2.392 1.163", "H 0.691 3.101 -0.108"], "saddle 2": ["O 1.149 0.969 0.455", "Si -0.145 -0.228 -0.009", "Si -1.419 1.317 -1.256", "Si -2.256 3.017 0.128", "Si -0.057 2.354 -2.859", "O -2.517 -1.669 0.036", "O -1.173 -1.721 -0.514", "O 2.528 -2.809 1.442", "O 0.137 -3.605 0.884", "O 2.944 -0.431 1.649", "H 0.858 1.683 1.044", "H 0.916 -1.020 -0.699", "H -0.565 -0.438 1.408", "H -2.580 0.706 -1.970", "H -2.897 4.119 -0.640", "H -1.146 3.609 0.925", "H -3.265 2.488 1.087", "H 0.990 3.179 -2.197", "H 0.635 1.352 -3.717", "H -0.835 3.252 -3.757", "H -3.057 -1.490 -0.754", "H 2.690 -1.660 1.531", "H 3.091 -3.150 0.727", "H 1.564 -3.080 1.220", "H -0.404 -2.947 0.360", "H -0.372 -3.774 1.693", "H 2.242 0.170 1.193", "H 2.946 -0.193 2.590"], "intermediate 2": ["O -0.878 -0.040 -2.736", "Si 0.757 0.814 -1.281", "Si -1.042 1.350 0.137", "Si -0.303 2.742 1.878", "Si -2.163 -0.475 1.093", "O 1.976 1.314 -0.118", "O 3.303 1.142 -0.698", "O -0.984 -2.605 -1.908", "O 1.855 -0.839 1.690", "O 0.693 -2.918 0.254", "H -1.019 -0.986 -2.456", "H 0.986 1.744 -2.407", "H 1.196 -0.569 -1.538", "H -2.034 2.109 -0.679", "H 0.430 3.926 1.358", "H 0.599 1.992 2.791", "H -1.459 3.231 2.679", "H -1.243 -1.276 1.938", "H -3.255 0.041 1.963", "H -2.770 -1.361 0.067", "H -1.859 -2.858 -1.577", "H 3.589 2.066 -0.816", "H -0.385 -2.681 -1.124", "H -1.759 0.361 -2.795", "H 1.262 -0.575 2.410", "H 1.968 -0.025 1.151", "H 1.094 -2.153 0.735", "H 1.446 -3.467 -0.011"], "saddle 3": ["O 1.198 0.106 -2.422", "Si -0.192 0.908 -1.450", "Si -1.577 1.690 0.456", "Si -0.833 3.599 1.583", "Si -1.888 -0.060 1.978", "O 0.791 0.984 -0.069", "O 2.367 0.511 -0.248", "O 0.806 -2.387 -2.899", "O 1.831 -1.737 1.280", "O 0.000 -3.002 -0.394", "H 1.976 0.116 -1.779", "H -0.283 2.096 -2.332", "H -1.137 -0.175 -1.835", "H -2.918 2.005 -0.143", "H -0.414 4.657 0.621", "H 0.349 3.268 2.425", "H -1.865 4.198 2.475", "H -0.634 -0.301 2.745", "H -2.980 0.176 2.963", "H -2.210 -1.324 1.254", "H 0.465 -2.673 -2.008", "H 2.302 -0.304 0.309", "H 0.082 -2.553 -3.523", "H 1.036 -0.875 -2.679", "H 1.402 -1.451 2.104", "H 2.558 -2.314 1.563", "H 0.630 -2.561 0.222", "H -0.861 -2.599 -0.200"], "the products' complex": ["O -1.171 -1.232 1.049", "Si -0.042 -2.265 1.644", "Si 2.469 -0.819 0.439", "Si 2.620 -1.932 -1.629", "Si 1.673 1.372 0.120", "O 1.473 -1.659 1.472", "O -1.602 1.032 2.299", "O -2.428 1.739 -1.913", "O -2.030 2.991 0.479", "O -1.651 -0.870 -1.635", "H -1.356 -0.367 1.531", "H -0.242 -2.501 3.090", "H -0.167 -3.506 0.851", "H 3.809 -0.770 1.082", "H 3.545 -1.194 -2.531", "H 3.114 -3.326 -1.470", "H 1.277 -1.981 -2.269", "H 1.372 2.031 1.418", "H 2.714 2.166 -0.587", "H 0.443 1.366 -0.710", "H -2.393 1.003 2.859", "H -1.234 3.538 0.396", "H -1.894 2.129 -2.622", "H -2.116 0.801 -1.843", "H -1.768 1.763 1.645", "H -2.140 2.560 -0.408", "H -1.464 -1.015 -0.677", "H -0.810 -1.052 -2.081"]}, "run_times": ["search by a learned potential (OrbMol-v2) plus a model of solvation (28 atoms): 719 s on 32 vCPUs (Intel Xeon).", "convergence of saddles, with the descents to their ends, by B3LYP-D4 in C-PCM water, in PySCF, 5 runs (28 atoms): 543 to 1,353 s each on 8 vCPUs (AMD EPYC, Intel Xeon).", "relaxation of the lowest candidates by B3LYP-D4 in C-PCM water, in PySCF, 4 runs (28 atoms): 383 to 514 s each on 8 vCPUs (AMD EPYC, Intel Xeon).", "vibrations by B3LYP-D4 in C-PCM water, in PySCF, 7 runs (28 atoms): 423 to 838 s each on 32 vCPUs (AMD EPYC, Intel Xeon).", "def2-TZVPD single points in PySCF, in four functionals in SMD water, and in ωB97M-V also in C-PCM and a vacuum, 15 runs (3 to 28 atoms): 18 to 1,246 s each on 4 vCPUs (AMD EPYC, Intel Xeon).", "search by a learned potential (OrbMol-v2) plus a model of solvation, 3 runs (13 to 16 atoms): 121 to 145 s each on 16 vCPUs (AMD EPYC).", "relaxation of the lowest candidates by B3LYP-D4 in C-PCM water, in PySCF, 5 runs (3 to 16 atoms): 17 to 278 s each on 4 vCPUs (AMD EPYC, Intel Xeon).", "vibrations by B3LYP-D4 in C-PCM water, in PySCF, 2 runs (15 to 16 atoms): 158 to 163 s each on 16 vCPUs (AMD EPYC, Intel Xeon).", "vibrations by B3LYP-D4 in C-PCM water, in PySCF, 3 runs (3 to 13 atoms): 7 to 184 s each on 4 vCPUs (AMD EPYC, Intel Xeon).", "search by a learned potential (OrbMol-v2) plus a model of solvation, 2 runs (3 to 4 atoms): 10 to 60 s each on 4 vCPUs (AMD EPYC)."]}